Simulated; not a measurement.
{"formula": "Ho4RhCd", "space_group": "F-43m", "property": "orbital make-up of the electronic states", "method": {"name": "r²SCAN, with Löwdin's projections of the states", "program": "our DFT code", "known_error": "In our tests on 61 crystals, our DFT code and VASP agreed within 0.05 eV on a centre and 1 point on a share nine times in ten, but another choice of orbitals often changes a share by 10 to 60% of itself, and typically moves a centre by 0.1 eV, or by 0.3 for an early metal's d and 0.7 for a metal's p."}, "notes": ["Our DFT code projects the states on free atoms' orbitals, made orthogonal by Löwdin's method, and our own script averages over energy, so counts and shares are approximate.", "A shell's centre is the mean energy of the middle 80% of its filled states, over all its element's atoms, and its marks are the means around their 10% and 90% points. Its count includes its share of the bonds, so a formally empty shell has one too.", "In our tests against measurement (in arXiv:1505.05245 and arXiv:2007.11150), r²SCAN put the d states of Zn and Cd 1.6 to 3.2 eV too high.", "Energies are from the Fermi level, and states are counted down to −12 eV, or −17 for Ho 5d and Cd 4d. A shell may have gaps between its marks, so its centre is a mean and needn't be a level. Weight in a distant band can pull a mark far out, and the centre too.", "Densities of states are of both spins, and are converged to about 5%, except beside narrow peaks and in dips. Those at the Fermi level are averaged over about 0.1 eV, so beside a steep edge they take in its tail.", "The rest of the states lies in shells that aren't named, such as most elements' outer s, or in no orbital, as between the atoms. Most metals' empty p shells aren't projected on, so their neighbours' counts and shares take in part of that weight.", "The d shell of Ho is wide enough to take in part of the neighbours' states, so its weight in the filled states and at the Fermi level can be too high.", "The remaining notes are on the crystal's structure and ground state.", "Ho is calculated as trivalent, with its 4f electrons held in the core, so their moment and levels are left out. Its PAW file is pslibrary's, regenerated with an added f projector that was set by agreement with VASP."], "values": {"filled_shells": {"Ho 5d": {"electrons_per_atom": 2.1, "centre_eV": -1.57, "lower_mark_eV": -3.5, "upper_mark_eV": -0.2}, "Rh 4d": {"electrons_per_atom": 8.4, "centre_eV": -2.82, "lower_mark_eV": -3.4, "upper_mark_eV": -1.9}, "Cd 4d": {"electrons_per_atom": 9.9, "centre_eV": -8.85, "lower_mark_eV": -9.2, "upper_mark_eV": -8.6}}, "states_at_the_fermi_level_per_eV_per_atom": 0.8, "mean_states_per_eV_per_atom_in_ranges_from_the_fermi_level": {"−1.5 to 0 eV": 0.68, "−0.3 to 0 eV": 0.74, "0 to 0.3 eV": 0.75, "0 to 1.5 eV": 0.88}, "shares_at_the_fermi_level_percent": {"Ho 5d": 77, "Rh 4d": 4, "the rest": 19}, "states_at_the_fermi_level_per_eV_per_atom_of_its_element": {"Ho 5d": 0.93, "Rh 4d": 0.19, "Cd 4d": 0.017}}, "structure": {"cell": {"a": 13.452}, "sites": [["Ho", "16e", 0.0992, 0.0992, 0.0992], ["Ho", "24f", 0.3134, 0, 0], ["Ho", "24g", 0.5605, 0.25, 0.25], ["Rh", "16e", 0.8923, 0.8923, 0.8923], ["Cd", "16e", 0.3306, 0.3306, 0.3306]], "relaxed_in": "r²SCAN", "starting_structure": "a calculated one from the Materials Project"}, "ground_state": {"method": "r²SCAN", "program": "our DFT code", "energy_above_hull_meV_per_atom": 0, "magnetic_order_without_4f_moments": "none"}, "notes_on_the_results": {"notes": ["Within 1.5 eV of the Fermi level the density of states, per eV and atom and averaged over about 0.1 eV, is highest (1.17) at +0.70 eV. Within 1.5 eV of the Fermi level it is lowest (0.32) at −1.30 eV."]}, "run_times": {"this_property": ["Our DFT code, r²SCAN single point with density of states (24 atoms, 5×5×5 k-mesh, 9×9×9 k-mesh for the density of states): 63 s on 16 vCPUs (AMD EPYC)."]}}